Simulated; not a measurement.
{"formula": "Rb2PdCl6", "space_group": "Fm-3m", "property": "Bader charges", "method": {"name": "r²SCAN+rVV10, with Bader's analysis of the density", "program": "our DFT code", "known_error": "In our tests on over 100 crystals, our DFT code's and VASP's mean charges of an element differed by 0.01 e in the median, and by about 0.3 e at most, in perchlorates, where our DFT code's match a calculation with all the electrons."}, "notes": ["A Bader charge is not an oxidation state: in a salt it's usually smaller, and in an alloy it also counts how the atoms share the space.", "Our own script averages the atoms' charges, and gives any maximum of the density on a bond between two like atoms of a non-metal or metalloid to those atoms.", "The remaining notes are on the crystal's structure and ground state.", "In our tests on compounds of Rh, Ir, Pd, Pt or Au with oxygen or a halogen, the gap in r²SCAN+rVV10 was typically 30 to 50% narrower than HSE06's, which may itself be too wide."], "structure": {"cell": {"a": 9.789}, "sites": [["Rb", "8c", 0.25, 0.25, 0.25], ["Pd", "4a", 0, 0, 0], ["Cl", "24e", 0.238, 0, 0]], "relaxed_in": "r²SCAN+rVV10", "starting_structure": "a calculated one from the Materials Project"}, "values": {"mean_charges_e": {"Rb": 0.87, "Pd": 1.04, "Cl": -0.46}, "mean_basin_volumes_Å3": {"Rb": 26.0, "Pd": 12.5, "Cl": 28.3}}, "ground_state": {"method": "r²SCAN+rVV10", "program": "our DFT code", "energy_above_hull_meV_per_atom": 0, "magnetic_order": "none"}, "run_times": {"this_property": ["Our DFT code, r²SCAN+rVV10 single point with Bader charges (9 atoms, 6×6×6 k-mesh): 12 s on 4 vCPUs (AMD EPYC)."]}}